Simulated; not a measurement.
{"formula": "Rb2Zn(N3)4", "space_group": "Pca2_1", "property": "electric field gradients and quadrupole couplings", "method": {"name": "r²SCAN", "program": "dft", "known_error": "In our tests on 74 crystals, 83 quadrupole couplings of various elements lay typically 10% from the measured ones, and within 25% four times in five, though small ones can be far off."}, "notes": ["The gradients are for atoms at rest. Vzz is the tensor's principal value of largest size. A coupling is the size of eQVzz/h, for the isotope's tabulated quadrupole moment Q (Stone, IAEA, INDC(NDS)-0833, 2021). A site's number counts its element's sites in the structure's order.", "The remaining notes are on the crystal's structure and ground state.", "r²SCAN makes azides too stable beside N₂. So an azide can seem stable though the real one would release energy by giving off N₂.", "The gap in r²SCAN is typically 20 to 30% too narrow, by our tests."], "caution": "Some of these results are doubtful; see the notes after them.", "structure": {"cell": {"a": 20.618, "b": 6.642, "c": 7.277}, "sites": [["Rb", "4a", 0.014, 0.1788, 0], ["Rb", "4a", 0.1959, 0.1811, 0.2398], ["Zn", "4a", 0.1294, 0.5581, 0.7659], ["N", "4a", 0.0493, 0.4396, 0.6534], ["N", "4a", 0.0553, 0.2232, 0.3989], ["N", "4a", 0.0533, 0.3304, 0.524], ["N", "4a", 0.0933, 0.8186, 0.2004], ["N", "4a", 0.1047, 0.8574, 0.736], ["N", "4a", 0.1077, 0.6762, 0.1189], ["N", "4a", 0.1227, 0.5275, 0.0371], ["N", "4a", 0.1338, 0.005, 0.7756], ["N", "4a", 0.1596, 0.1547, 0.8148], ["N", "4a", 0.2062, 0.5287, 0.6043], ["N", "4a", 0.2272, 0.6831, 0.5436], ["N", "4a", 0.2514, 0.8291, 0.983]], "relaxed_in": "r²SCAN", "starting_structure": "a calculated one from the Materials Project"}, "values": {"sites": {"Rb1": {"Vzz_1e21_V_per_m2": 1.86, "asymmetry": 0.72, "isotope": "87Rb", "quadrupole_coupling_size_MHz": 6.0, "highest_NQR_line_MHz": 3.25}, "Rb2": {"Vzz_1e21_V_per_m2": 2.98, "asymmetry": 0.45, "isotope": "87Rb", "quadrupole_coupling_size_MHz": 9.63, "highest_NQR_line_MHz": 4.98}, "Zn": {"Vzz_1e21_V_per_m2": 4.83, "asymmetry": 0.92, "isotope": "67Zn", "quadrupole_coupling_size_MHz": 14.3, "highest_NQR_line_MHz": 3.82}, "N1": {"Vzz_1e21_V_per_m2": 6.24, "asymmetry": 0.18, "Vzz_axis": "towards a neighbouring N", "isotope": "14N", "quadrupole_coupling_size_MHz": 3.09, "highest_NQR_line_MHz": 2.45}, "N2": {"Vzz_1e21_V_per_m2": 2.17, "asymmetry": 0.93, "Vzz_axis": "towards a neighbouring N", "isotope": "14N", "quadrupole_coupling_size_MHz": 1.07, "highest_NQR_line_MHz": 1.05}, "N3": {"Vzz_1e21_V_per_m2": -1.35, "asymmetry": 0.29, "Vzz_axis": "towards a neighbouring N", "isotope": "14N", "quadrupole_coupling_size_MHz": 0.67, "highest_NQR_line_MHz": 0.551}, "N4": {"Vzz_1e21_V_per_m2": -2.35, "asymmetry": 0.72, "Vzz_axis": "at 90° to its shortest bond (to N)", "isotope": "14N", "quadrupole_coupling_size_MHz": 1.16, "highest_NQR_line_MHz": 1.08}, "N5": {"Vzz_1e21_V_per_m2": 5.69, "asymmetry": 0.16, "Vzz_axis": "towards a neighbouring N", "isotope": "14N", "quadrupole_coupling_size_MHz": 2.81, "highest_NQR_line_MHz": 2.22}, "N6": {"Vzz_1e21_V_per_m2": -1.37, "asymmetry": 0.4, "Vzz_axis": "towards a neighbouring N", "isotope": "14N", "quadrupole_coupling_size_MHz": 0.676, "highest_NQR_line_MHz": 0.575}, "N7": {"Vzz_1e21_V_per_m2": 6.26, "asymmetry": 0.17, "Vzz_axis": "towards a neighbouring N", "isotope": "14N", "quadrupole_coupling_size_MHz": 3.09, "highest_NQR_line_MHz": 2.45}, "N8": {"Vzz_1e21_V_per_m2": -1.19, "asymmetry": 0.14, "Vzz_axis": "towards a neighbouring N", "isotope": "14N", "quadrupole_coupling_size_MHz": 0.589, "highest_NQR_line_MHz": 0.462}, "N9": {"Vzz_1e21_V_per_m2": 3.01, "asymmetry": 0.45, "Vzz_axis": "towards a neighbouring N", "isotope": "14N", "quadrupole_coupling_size_MHz": 1.49, "highest_NQR_line_MHz": 1.28}, "N10": {"Vzz_1e21_V_per_m2": 6.43, "asymmetry": 0.2, "Vzz_axis": "towards a neighbouring N", "isotope": "14N", "quadrupole_coupling_size_MHz": 3.18, "highest_NQR_line_MHz": 2.54}, "N11": {"Vzz_1e21_V_per_m2": -1.32, "asymmetry": 0.35, "Vzz_axis": "towards a neighbouring N", "isotope": "14N", "quadrupole_coupling_size_MHz": 0.654, "highest_NQR_line_MHz": 0.548}, "N12": {"Vzz_1e21_V_per_m2": -2.26, "asymmetry": 0.55, "Vzz_axis": "at 90° to its shortest bond (to N)", "isotope": "14N", "quadrupole_coupling_size_MHz": 1.12, "highest_NQR_line_MHz": 0.993}}}, "ground_state": {"method": "r²SCAN", "program": "dft", "energy_above_hull_meV_per_atom": 173, "magnetic_order": "none"}, "notes_on_the_results": {"notes": ["By Löwdin's projections, N1's p orbital along the axis of Vzz holds 1.18 electrons, and the two across it 1.43 each on average; N10's p orbital along the axis of Vzz holds 1.17 electrons, and the two across it 1.44 each on average; N7's p orbital along the axis of Vzz holds 1.17 electrons, and the two across it 1.44 each on average. These counts move charge from anions to cations, so they compare only between sites with like neighbours, and to about 0.03 electron. In our tests such counts followed large changes of a gradient, but not always those of about 10%.", "Where the asymmetry is near 1, Vzz's sign and axis say little."]}, "run_times": {"this_property": ["r²SCAN single point with electric field gradients (60 atoms, 36 k-points): 48 s on 16 vCPUs (AMD EPYC).", "r²SCAN single point (60 atoms, 36 k-points): 64 s on 16 vCPUs (AMD EPYC).", "Together these used 30 vCPU-minutes."]}}